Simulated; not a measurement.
{"formula": "SrHg4F10", "space_group": "I4/m", "property": "refractive index and optical absorption", "method": {"name": "r²SCAN by independent particles, moved to HSE06's gap, without excitons, local fields, phonons or spin–orbit coupling", "program": "dft", "known_error": "In our tests on 54 crystals with direct gaps over 1.2 eV, it missed the refractive index measured below the gap by 3% on average, while Abbe numbers were about a quarter too high, and absorption near the edge was often only half the measured."}, "notes": ["If p, d or f levels of Hg form a band edge, spin–orbit coupling mixes them, which can brighten a weak or forbidden transition, though not one that parity forbids.", "The onsets share the error of HSE06's gap. In our tests on 150 semiconductors to which it gave 1 to 4 eV, HSE06 missed the measured gap by 0.3 eV on average, and was up to about 1 eV too narrow in ionic ones.", "The remaining notes are on the crystal's structure and ground state.", "The gap of a halide in r²SCAN is typically 25 to 35% too narrow, by our tests.", "With spin–orbit coupling a gap in r²SCAN is usually too narrow, so it needn't be nearer the real one than the gap without."], "caution": "Some of these results are doubtful; see the notes after them.", "structure": {"cell": {"a": 8.848, "c": 5.599}, "sites": [["Sr", "2a", 0, 0, 0], ["Hg", "8h", 0.198, 0.4006, 0], ["F", "4d", 0, 0.5, 0.25], ["F", "16i", 0.1012, 0.2043, 0.2548]], "relaxed_in": "r²SCAN", "starting_structure": "a guess, made by putting other elements into another crystal's structure, and relaxing or resizing it with learned potentials"}, "values": {"refractive_index_at_long_wavelengths": 1.7, "electronic_permittivity": 2.9, "refractive_index_at_589_nm": 1.73, "birefringence_at_long_wavelengths": 0.0, "birefringence_at_589_nm": 0.0, "abbe_number": 34, "onset_of_direct_absorption_at_1_per_μm_eV": 4.17, "onset_above_band_gap_eV": 0.68, "onset_of_direct_absorption_at_10_per_μm_eV": 4.95, "direct_absorption_at_589_nm_per_μm": 0, "efficiency_of_an_ideal_solar_cell_0.5_μm_thick_by_direct_absorption_percent": 0.2}, "ground_state": {"method": "r²SCAN", "program": "dft", "energy_above_hull_meV_per_atom": 5, "magnetic_order": "none"}, "notes_on_the_results": {"notes": ["Every transition is moved up by 1.36 eV, which makes the least direct gap 3.49 eV, as in HSE06. That is also its band gap.", "The transition across r²SCAN's least direct gap, at Γ, is forbidden or nearly so: its Kane energy 2|p|²/m is under 0.01 eV. The first transition at that point whose mean Kane energy is 1 eV or more lies 1.17 eV higher.", "Direct absorption that is under 1 per μm, but can still matter in a thick piece, begins at the least direct gap of 3.49 eV.", "The polarisations' onsets lie close together: their spread, from where one reaches 1 per μm to where all do, is 0.03 eV.", "Up to 10 eV, the mean ε₂, smoothed by 0.1 eV, has peaks of 1.6 at 7.0 eV and 2.1 at 8.6 eV.", "Spin–orbit coupling, which is left out, narrows the least direct gap by 0.29 eV, and may move the onsets by as much."]}, "run_times": {"this_property": ["HSE06 single point with band energies (15 atoms, 45 k-points, bands at 4 k-points): 23 s on 16 vCPUs (Intel Xeon).", "r²SCAN single point with independent-particle optics (15 atoms, 96 k-points, 48-point k-mesh for the optics, 132 bands, k·p interpolation between the k-points): 36 s on 4 vCPUs (AMD EPYC).", "r²SCAN single point with independent-particle optics (15 atoms, 96 k-points, 1 k-point for the optics, 28 empty bands): 16 s on 4 vCPUs (Intel Xeon).", "Together these used 9.6 vCPU-minutes."]}}